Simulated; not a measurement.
{"formula": "As2Te2Se", "space_group": "R-3m", "property": "Seebeck coefficient against doping and temperature", "of": {"carriers": "electrons"}, "method": {"name": "Boltzmann equation at a constant relaxation time, on r²SCAN's bands with spin–orbit coupling and without rVV10", "program": "The DFT code and BoltzTraP2 26.3.1", "known_error": "In our tests on 18 doped crystals with gaps under 1 eV in r²SCAN, it missed 76 measured coefficients by 24 μV/K in the median, and nine in ten by under 100. Our checks add no k-points between the lines that a note describes, so a value can occasionally be off by several times what they show, above all where many bands cross near an edge, as in a supercell."}, "notes": ["The undoped values hang on the gap, and the coefficient above all on the assumption that electrons and holes have the same relaxation time. At 300 K they hold only for a perfect crystal, since a real one's defects can outnumber so few carriers.", "Each mass is that of one parabolic band with as many electrons and the same conductivity or Seebeck coefficient. Those are of the electrons alone, and count the undoped crystal's own among them.", "The values without an axis are for grains of all orientations side by side.", "While one sign of carrier conducts, the coefficient depends on how the relaxation time changes with energy, and not on its length. The second set of values has scattering in proportion to the density of states, which in doped crystals missed measurements by more, nearly always falling short, and sometimes had the wrong sign.", "Doping only moves the Fermi level in the static crystal's bands, which is crude at 10²¹ per cm³. Phonon drag and polarons are left out, and whether the crystal can be so doped or so heated isn't calculated.", "The remaining notes are on the crystal's structure and ground state.", "Without spin–orbit coupling, a narrow gap in r²SCAN+rVV10 of a compound of Sb, Te, Hg or Tl can be too wide as well as too narrow.", "With spin–orbit coupling a gap in r²SCAN+rVV10 is usually too narrow, so it needn't be nearer the real one than the gap without."], "caution": "Some of these results are doubtful; see the notes after them.", "values": {"net_doping_per_cm3": [1e+18, 1e+19, 1e+20, 1e+21], "seebeck_coefficient_microvolt_per_K": {"300 K": [-276, -146, -85, -51], "600 K": [-347, -289, -166, -102], "900 K": [-107, -277, -243, -140]}, "seebeck_coefficient_with_scattering_by_density_of_states_microvolt_per_K": {"300 K": [-187, -35, -13, -7], "600 K": [-289, -129, -29, -8], "900 K": [-219, -189, -70, -17]}, "seebeck_coefficient_by_axis_microvolt_per_K": {"a": {"300 K": [-276, -145, -84, -48], "600 K": [-367, -286, -161, -95], "900 K": [-145, -288, -235, -131]}, "c": {"300 K": [-272, -158, -94, -71], "600 K": [-133, -328, -215, -138], "900 K": [108, -188, -314, -184]}}, "conductivity_over_relaxation_time_1e18_per_ohm_m_s": {"300 K": [0.2, 1.6, 11, 80], "600 K": [0.18, 1.3, 10, 77], "900 K": [0.96, 1.4, 9.1, 72]}, "conductivity_over_relaxation_time_by_axis_1e18_per_ohm_m_s": {"a": {"300 K": [0.29, 2.3, 16, 100], "600 K": [0.25, 1.8, 14, 98], "900 K": [1.2, 1.9, 12, 90]}, "c": {"300 K": [0.037, 0.29, 2.5, 35], "600 K": [0.048, 0.27, 2.5, 35], "900 K": [0.43, 0.48, 2.9, 35]}}, "undoped_seebeck_coefficient_microvolt_per_K": {"300 K": -230, "600 K": -97, "900 K": -74}, "undoped_seebeck_coefficient_with_scattering_by_density_of_states_microvolt_per_K": {"300 K": -698, "600 K": -336, "900 K": -220}, "undoped_seebeck_coefficient_by_axis_microvolt_per_K": {"a": {"300 K": -350, "600 K": -166, "900 K": -115}, "c": {"300 K": 502, "600 K": 307, "900 K": 144}}, "undoped_conductivity_over_relaxation_time_1e18_per_ohm_m_s": {"300 K": 0.00049, "600 K": 0.11, "900 K": 0.94}, "undoped_conductivity_over_relaxation_time_by_axis_1e18_per_ohm_m_s": {"a": {"300 K": 0.00063, "600 K": 0.14, "900 K": 1.2}, "c": {"300 K": 0.00021, "600 K": 0.047, "900 K": 0.44}}, "undoped_carriers_of_each_sign_per_cm3": {"300 K": 1600000000000000.0, "600 K": 5.1e+17, "900 K": 5.7e+18}, "fermi_level_above_the_conduction_band_bottom_eV": {"300 K": [-0.01, 0.08, 0.2, 0.44], "600 K": [-0.1, 0.01, 0.17, 0.42], "900 K": [-0.12, -0.07, 0.11, 0.38]}, "conductivity_mass_in_electron_masses": {"300 K": [0.14, 0.17, 0.25, 0.35], "600 K": [0.21, 0.22, 0.28, 0.37], "900 K": [0.27, 0.28, 0.31, 0.39]}, "seebeck_mass_in_electron_masses": {"300 K": [0.18, 0.27, 0.64, 1.7], "600 K": [0.41, 0.47, 0.76, 1.8], "900 K": [0.77, 0.79, 1.0, 1.8]}, "highest_power_factor_over_relaxation_time_1e10_W_per_m_K2_s": {"300 K": 21, "600 K": 79, "900 K": 140}, "doping_at_that_power_factor_per_cm3": {"300 K": 1e+21, "600 K": 1e+21, "900 K": 1e+21}, "seebeck_coefficient_at_that_power_factor_microvolt_per_K": {"300 K": -51, "600 K": -102, "900 K": -140}, "with_a_coefficient_of_at_least_100_microvolt_per_K": {"highest_power_factor_over_relaxation_time_1e10_W_per_m_K2_s": {"300 K": 8.4}, "doping_at_that_power_factor_per_cm3": {"300 K": 7e+19}, "seebeck_coefficient_at_that_power_factor_microvolt_per_K": {"300 K": -101}}, "gap_of_these_bands_eV": 0.43}, "structure": {"cell": {"a": 3.954, "c": 29.543}, "sites": [["As", "6c", 0, 0, 0.3898], ["Te", "6c", 0, 0, 0.2221], ["Se", "3a", 0, 0, 0]], "relaxed_in": "r²SCAN+rVV10", "starting_structure": "a calculated one, made by putting other elements into a structure from the Materials Project or the Crystallography Open Database and relaxing it with the learned potential PET-OMat"}, "ground_state": {"method": "r²SCAN+rVV10", "program": "dft", "energy_above_hull_meV_per_atom": 2, "magnetic_order": "none"}, "notes_on_the_results": {"notes": ["The undoped crystal's own electrons and holes change the coefficient by 10 μV/K or more up to 10¹⁸ per cm³ at 600 K and up to 10¹⁹ at 900 K, and the second set's often at heavier doping and lower temperature too. Those values hang on the gap, and on giving electrons and holes the same relaxation time. r²SCAN usually makes a gap too narrow. HSE06 gives these bands a gap of 0.61 eV.", "The bands have a gap of 0.43 eV, against a gap of 0.62 eV without spin–orbit coupling.", "Within 0.3 eV of their bottom, the conduction bands have minima at Γ (one valley), at a point near k = (0, 0.08, 0.97) (6 valleys, 0.15 eV higher) and at a point near k = (0.11, 0.11, 0) (6 valleys, 0.28 eV higher). Here k is in the reciprocal axes of the conventional cell. Valleys with a barrier of under 15 meV between them count as one. Where two bands cross, the interpolation can make the crossing look like a valley.", "The sums count the calculated bands' states within 1.2 eV of the band edges, with BoltzTraP2's limit on the Fermi function's argument (fd._FD_XMAX) set to 60. For the second set, our script finds the mean squared velocity at each energy in bins of 0.005 meV, on up to eight randomly shifted k-meshes.", "BoltzTraP2 interpolated the bands from 2,082 k-points that symmetry leaves distinct, and misses further points near the edges by about 1 meV. The crystal's lattice planes lie up to 9.8 Å apart, so each k-point near a band edge was put on a line of 16 across the zone, at right angles to those planes. As a check, the sums were repeated with lines of half as many, and with a Fourier series that is smoother from one line to the next, each time with other random shifts. That changes the given tables of Seebeck coefficients and conductivities by 1% or less, with a coefficient's size taken as at least 86 μV/K and at most 500.", "The highest power factor is sought among the dopings of 10¹⁷ to 10²¹ per cm³ that give the coefficient the carriers' own sign, and leave the Fermi level within 0.5 eV of the gap. At 300, 600 and 900 K it is still rising at one of those limits. At 300 K its coefficient is under 100 μV/K in size, so the carriers' own conduction of heat would leave a poor thermoelectric."]}, "run_times": {"this_property": ["r²SCAN single point, 2 runs (5 atoms): 5 s (100 k-points) and 9 s (392 k-points) on 4 vCPUs.", "r²SCAN single point with band energies, 3 runs (5 atoms, 200 k-points): from 9 s (bands at 102 k-points) to 12 s (bands at 105 k-points) on 4 vCPUs (AMD EPYC), summing to 30 s.", "r²SCAN+SOC single point with band energies, 3 runs (5 atoms, 169 k-points): from 9 s (bands at 48 k-points) to 22 s (bands at 210 k-points) on 16 vCPUs (AMD EPYC), summing to 49 s.", "r²SCAN+SOC single point with band energies, 8 runs (5 atoms, 169 k-points): from 15 s (bands at 3 k-points) to 2.6 min (bands at 243 k-points) on 4 vCPUs, summing to 17 min.", "BoltzTraP2, band interpolation and Boltzmann transport (5 atoms, 6 bands, 2,082 irreducible k-points): 2.4 min on 16 vCPUs (AMD EPYC).", "BoltzTraP2, band interpolation and Boltzmann transport, 2 runs (5 atoms, 6 bands): 60 s (1,058 irreducible k-points) and 62 s (2,082 irreducible k-points) on 4 vCPUs (AMD EPYC).", "BoltzTraP2, band interpolation and search for valleys (5 atoms, 6 bands, 389 irreducible k-points): 21 s on 4 vCPUs (AMD EPYC).", "Together these used 2.2 vCPU-hours."]}}